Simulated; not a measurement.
{"formula": "TlCoCl4", "space_group": "P-1", "property": "electric field gradients and quadrupole couplings", "method": {"name": "r²SCAN+U+rVV10 (U = 2.3 eV on Co)", "program": "dft", "known_error": "In our tests on 74 crystals, none a known magnet or with a U, 83 quadrupole couplings lay typically 10% from the measured ones, but small ones can be far off, and in four salts with nearly degenerate d orbitals Fe's Mössbauer splittings were mostly 1.6 to 3 times too large."}, "notes": ["The gradients are for atoms at rest. Vzz is the tensor's principal value of largest size. A coupling is the size of eQVzz/h, for the isotope's tabulated quadrupole moment Q (Stone, IAEA, INDC(NDS)-0833, 2021). A site's number counts its element's sites in the structure's order.", "Spin–orbit coupling is left out, which can move the gradients at and beside Tl. In our tests it moved some heavy elements' by next to nothing, and Bi's in Bi₂Se₃ by over half.", "We haven't compared a gradient at Tl with measurement, so the known error doesn't cover it.", "The gradients are those of the magnetic state, whose order, uneven filling of the orbitals or slight distortion can give a site a gradient or an asymmetry that the structure's symmetry forbids. Where it makes a site's atoms differ, the largest is given. An NQR line leaves out the hyperfine field of that order, which would split it.", "The remaining notes are on the crystal's structure and ground state.", "In our tests on five chlorides and bromides, the gap in r²SCAN with a U was up to 1.5 eV too narrow.", "r²SCAN+U+rVV10 can choose the wrong magnetic order, or give one to a crystal that really has none.", "With a U, an order of the d orbitals can distort a crystal far more than it really does."], "caution": "The crystal's structure or ground state is in some doubt; see the notes after the results.", "structure": {"cell": {"a": 6.583, "b": 7.002, "c": 7.815, "alpha": 92.43, "beta": 108.18, "gamma": 101.63}, "sites": [["Tl", "2i", 0.0313, 0.2528, 0.2513], ["Co", "2i", 0.4123, 0.2452, 0.7629], ["Cl", "2i", 0.2308, 0.6716, 0.1547], ["Cl", "2i", 0.2761, 0.9917, 0.5577], ["Cl", "2i", 0.2928, 0.1519, 0.9837], ["Cl", "2i", 0.2962, 0.4971, 0.6447]], "relaxed_in": "r²SCAN+U+rVV10 (U = 2.3 eV on Co)", "starting_structure": "a calculated one from the Alexandria database"}, "values": {"sites": {"Tl": {"Vzz_1e21_V_per_m2": 5.54, "asymmetry": 0.65}, "Co": {"Vzz_1e21_V_per_m2": 15.5, "asymmetry": 0.2, "isotope": "59Co", "quadrupole_coupling_size_MHz": 158, "highest_NQR_line_MHz": 33.6}, "Cl1": {"Vzz_1e21_V_per_m2": 10.3, "asymmetry": 0.52, "Vzz_axis": "towards a neighbouring Co", "isotope": "35Cl", "quadrupole_coupling_size_MHz": 20.3, "highest_NQR_line_MHz": 10.6}, "Cl2": {"Vzz_1e21_V_per_m2": 9.77, "asymmetry": 0.79, "Vzz_axis": "towards a neighbouring Co", "isotope": "35Cl", "quadrupole_coupling_size_MHz": 19.3, "highest_NQR_line_MHz": 10.6}, "Cl3": {"Vzz_1e21_V_per_m2": 11.1, "asymmetry": 0.55, "Vzz_axis": "towards a neighbouring Co", "isotope": "35Cl", "quadrupole_coupling_size_MHz": 21.9, "highest_NQR_line_MHz": 11.5}, "Cl4": {"Vzz_1e21_V_per_m2": 10.2, "asymmetry": 0.21, "Vzz_axis": "towards a neighbouring Co", "isotope": "35Cl", "quadrupole_coupling_size_MHz": 20.2, "highest_NQR_line_MHz": 10.2}}}, "ground_state": {"method": "r²SCAN+U+rVV10", "program": "dft", "energy_above_hull_meV_per_atom": 160, "magnetic_order": "antiferromagnetic"}, "notes_on_the_results": {"notes": ["By Löwdin's projections, Cl1's p orbital along the axis of Vzz holds 1.71 electrons, and the two across it 1.87 each on average; Cl3's p orbital along the axis of Vzz holds 1.71 electrons, and the two across it 1.88 each on average; Cl4's p orbital along the axis of Vzz holds 1.72 electrons, and the two across it 1.87 each on average. These counts move charge from anions to cations, so they compare only between sites with like neighbours, and to about 0.03 electron. In our tests an imbalance of under 0.2 electron followed the gradient poorly.", "The remaining notes are on the crystal's structure and ground state.", "The crystal's relaxation began in space group C2/c with 12 atoms in the primitive cell, and didn't keep that symmetry.", "The electrons with a U may settle in several states, and this is the lowest that a search found in this cell."]}, "run_times": {"this_property": ["r²SCAN+U+rVV10 single point with electric field gradients (24 atoms, 80 k-points, spin-polarised): 3.0 min on 16 vCPUs (Intel Xeon).", "r²SCAN+U+rVV10 single point (24 atoms, 80 k-points, spin-polarised): 3.7 min on 16 vCPUs (Intel Xeon).", "Together these used 1.8 vCPU-hours."]}}